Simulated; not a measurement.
{"formula": "Na3Ag5Cl8", "space_group": "R-3m", "property": "effective masses", "method": {"name": "r²SCAN without spin–orbit coupling or phonons, as the bare bands' conductivity masses, averaged over each edge's carriers at 300 K", "program": "The DFT code and BoltzTraP2 26.3.1", "known_error": "In our tests against HSE06 with spin–orbit coupling, r²SCAN's mean masses were 8% off for the electrons of 12 semiconductors and 13% off for the holes of nine, which were mostly too light."}, "notes": ["A carrier's mass is the harmonic mean over directions.", "The distance to the next band is the least at one k-point, among the states within 0.1 eV of the edge.", "Spin–orbit coupling splits a degenerate valence top, and can make the holes' density-of-states mass lighter.", "The remaining notes are on the crystal's structure and ground state.", "r²SCAN puts Cu's and Ag's filled d levels too high, so such a compound's gap is typically 1 to 2 eV too narrow, and can close."], "structure": {"cell": {"a": 7.906, "c": 19.162}, "sites": [["Na", "9d", 0.5, 0, 0.5], ["Ag", "3a", 0, 0, 0], ["Ag", "3b", 0, 0, 0.5], ["Ag", "9e", 0.5, 0, 0], ["Cl", "6c", 0, 0, 0.2503], ["Cl", "18h", 0.1662, 0.8338, 0.5839]], "relaxed_in": "r²SCAN", "starting_structure": "a calculated one from the Alexandria database"}, "values": {"electron_mass_mₑ": 0.34, "electron_density_of_states_mass_mₑ": 0.34, "effective_density_of_conduction_states_at_300_K_per_cm3": 4.9e+18, "conduction_bottom_at": "Γ", "distance_to_the_next_conduction_band_eV": 1.41, "hole_mass_mₑ": 0.86, "hole_masses_by_direction_mₑ": {"in the ab plane": 0.85, "along c": 0.87}, "hole_density_of_states_mass_mₑ": 3.3, "effective_density_of_valence_states_at_300_K_per_cm3": 1.5e+20, "valence_top_at": "Γ", "distance_to_the_next_valence_band_eV": 0.0}, "ground_state": {"method": "r²SCAN", "program": "dft", "energy_above_hull_meV_per_atom": 6, "magnetic_order": "none"}, "notes_on_the_results": {"notes": ["Two bands meet at the valence top, to within 5 meV."]}, "run_times": {"this_property": ["r²SCAN single point with band energies (16 atoms, 3×3×3 k-mesh, bands at 28 k-points): 22 s on 4 vCPUs (Intel Xeon).", "r²SCAN single point with band energies, 5 runs (16 atoms, 3×3×3 k-mesh): from 9 s (bands at 46 k-points) to 28 s (bands at 320 k-points) on 16 vCPUs, summing to 87 s.", "BoltzTraP2, band interpolation and Boltzmann transport (16 atoms, 3 bands, 468 irreducible k-points): 11 s on 4 vCPUs (AMD EPYC).", "Together these used 25 vCPU-minutes."]}}